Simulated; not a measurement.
{"material": "KTaO₃/BaTi₀.₇₅Ge₀.₂₅O₃ on SrTiO₃(001)", "family": "junctions of perovskite oxides", "design": {"substrate": "SrTiO3", "face": "001", "first": "KTaO3", "second": "BaTi0.75Ge0.25O3"}, "junction": "KTaO₃/BaTi₀.₇₅Ge₀.₂₅O₃ on SrTiO₃(001)", "structure": "perovskite", "substrate": "SrTiO₃", "face": "(001)", "method": {"program": "dft", "version": "0.2.0 for most permittivities and relaxations of superlattices", "settings": "PAW at 520 eV. Each layer is relaxed in r²SCAN as a strained bulk crystal. Its band edges are those of a dielectric-dependent hybrid, which is PBE0 with its share of exact exchange set once to the inverse of the layer's electronic permittivity in r²SCAN. r²SCAN adds the shifts from a finer k-mesh and from spin–orbit coupling. The potentials at the atoms of an r²SCAN superlattice line up the two layers, whose middles are held while the interfaces relax, and the barriers are the mean of its two interfaces'."}, "check_against_measurements": {"summary": "The barrier for holes was compared with five measured junctions (Schafranek et al., 2011; Treske et al., 2015; Baniecki et al., 2017; Kim et al., 2019; Hoffmann et al., 2026), which are too few for a verdict. Two of the five are photoemission values that their authors think 0.3 and 0.4 eV too small, and two more junctions were left out since laboratories disagree. Its mean error was 0.58 eV in a value, more than the measured values' mean size of 0.34 eV, and 0.43 eV in a change between two junctions, which beats predicting no change (0.73 eV) only through one of the five. Two barriers calculated as 1.1 eV were measured as 0.16 and 0.30 eV, and one calculated as −0.54 eV as 0.15 eV. HSE06, which hadn't been chosen beforehand, did better on the same five, with 0.37 eV in a value and 0.16 eV in a change. The barrier for electrons did worse than predicting no change, with a mean error of 1.2 eV on six junctions, whose values were derived from valence offsets and gaps, or from tunnelling fits that their authors call underestimates (Kim et al., 2017 and 2019; Cho et al., 2021). Alloys and the gaps are unchecked.", "properties": {"barrier for holes": {"bar": "missed, with too few cases, an error in a change of 0.43 eV, against a bar of 0.35 and 0.73 for predicting no change, and an error in a value of 0.58 eV, against a bar of 0.17", "least_change_taken_as_resolved": "0.75 eV"}}, "failed": {"barrier for electrons": "an error in a change of 0.83 eV, against a bar of 0.13 and 0.27 for predicting no change"}}, "warnings": "An alloy is one small ordered cell, the interfaces are undoped, and the atoms don't vibrate. Whether a layer could be grown, or would relax its strain, separate or take another structure, is untested. Each bulk layer keeps a centre of inversion, so a ferroelectric is calculated unpolarised. The superlattice's free planes can polarise. In five junctions with a titanate, barring their moves in the plane changed the r²SCAN line-up by up to 0.05 eV. Relaxed in the DFT code's r²SCAN, eleven alloys' lattice constants lay from 0.1% below to 0.8% above the interpolated ones, so an alloy's strains can be out by that much. Two B cations in equal amounts are in rock-salt order, whose gap may be far from a random alloy's. The layers share an AO plane at one interface and a BO₂ plane at the other, and the barriers are the mean of the two. Those planes leave no charge even where the cations' valences differ, so any electron gas is left out.", "definitions": "The barrier for electrons is the second layer's conduction edge less the first's, and that for holes is the first's valence edge less the second's. Of the four methods, the last is the result, and the only one that the check against measurements speaks of. The substrate only sets the lattice in the plane. Strain is positive under tension, against a lattice that in an alloy is interpolated linearly between calculated ones.", "barriers_from_the_first_layer_into_the_second_eV": {"r²SCAN": {"electrons": 0.025, "holes": -0.46}, "HSE06": {"electrons": 0.085, "holes": -0.406}, "dielectric-dependent hybrid": {"electrons": -0.011, "holes": -0.571}, "that hybrid with spin–orbit coupling": {"electrons": 0.133, "holes": -0.572}}, "calculated_alignment": "staggered (type II)", "layers": [{"material": "KTaO₃", "is_an_ordered_model_of_an_alloy": false, "strains_along_the_cell_vectors_in_the_plane_percent": [-2.11, -2.11], "principal_strains_in_the_plane_percent": [-2.11, -2.11], "strain_along_the_growth_percent": 0.8, "mean_bonds_A": {"Ta–O": 1.972}, "mean_B_O_B_angles_degrees": {"in the plane": 179.8, "across the plane": 180.0}, "electronic_permittivity_r2scan": 4.86, "share_of_exact_exchange": 0.206, "orbitals_of_the_edges_r2scan": {"valence": {"O 2p": 0.999}, "conduction": {"Ta 5d": 1.0}}, "gap_eV": {"r²SCAN": 2.68, "HSE06": 3.64, "dielectric-dependent hybrid": 3.999, "that hybrid with spin–orbit coupling": 3.854}, "structure_before_relaxing_A": {"symbols": ["O", "O", "O", "O", "O", "O", "O", "O", "O", "O", "O", "O", "Ta", "Ta", "Ta", "Ta", "K", "K", "K", "K"], "cell": [[5.524, 0.0, 0.0], [0.0, 5.524, 0.0], [0.0, 0.0, 8.082705]], "positions": [[1.2429, 1.5191, -0.202078], [4.0049, 1.2429, 0.202078], [1.5191, 4.2811, -0.202078], [4.2811, 4.0049, 0.202078], [0.276186, 0.0, 2.020676], [2.485814, 2.762, 2.020676], [1.2429, 1.5191, 4.24343], [4.0049, 1.2429, 3.839274], [1.5191, 4.2811, 4.24343], [4.2811, 4.0049, 3.839274], [-0.276186, 0.0, 6.062029], [3.038186, 2.762, 6.062029], [0.0, 0.0, 0.0], [2.762, 2.762, 0.0], [0.0, 0.0, 4.041352], [2.762, 2.762, 4.041352], [2.762, 0.0, 2.020676], [0.0, 2.762, 2.020676], [2.762, 0.0, 6.062029], [0.0, 2.762, 6.062029]]}, "structure_after_relaxing_A": {"symbols": ["O", "O", "O", "O", "O", "O", "O", "O", "O", "O", "O", "O", "Ta", "Ta", "Ta", "Ta", "K", "K", "K", "K"], "cell": [[5.524, 0.0, 0.0], [0.0, 5.524, 0.0], [0.0, 0.0, 8.043456]], "positions": [[1.378832, 1.383162, 8.042561], [4.140832, 1.378838, 0.000896], [1.383168, 4.145162, 8.042561], [4.145168, 4.140838, 0.000896], [0.00083, 0.000186, 2.010864], [2.76117, 2.762186, 2.010864], [1.378832, 1.383162, 4.022624], [4.140832, 1.378838, 4.020832], [1.383168, 4.145162, 4.022624], [4.145168, 4.140838, 4.020832], [5.52317, -0.000186, 6.032592], [2.76283, 2.761814, 6.032592], [0.0, 0.0, -0.0], [2.762, 2.762, -0.0], [0.0, 0.0, 4.021728], [2.762, 2.762, 4.021728], [2.761977, -3e-06, 2.010864], [2.3e-05, 2.761997, 2.010864], [2.762023, 3e-06, 6.032592], [-2.3e-05, 2.762003, 6.032592]]}}, {"material": "BaTi₀.₇₅Ge₀.₂₅O₃", "is_an_ordered_model_of_an_alloy": true, "strains_along_the_cell_vectors_in_the_plane_percent": [-1.74, -1.74], "principal_strains_in_the_plane_percent": [-1.74, -1.74], "strain_along_the_growth_percent": 1.31, "mean_bonds_A": {"Ti–O": 1.984, "Ge–O": 1.942}, "mean_B_O_B_angles_degrees": {"in the plane": 180.0, "across the plane": 180.0}, "electronic_permittivity_r2scan": 5.58, "share_of_exact_exchange": 0.179, "orbitals_of_the_edges_r2scan": {"valence": {"O 2p": 1.0}, "conduction": {"Ti 3d": 1.0}}, "gap_eV": {"r²SCAN": 2.245, "HSE06": 3.319, "dielectric-dependent hybrid": 3.416, "that hybrid with spin–orbit coupling": 3.415}, "structure_before_relaxing_A": {"symbols": ["O", "O", "O", "O", "O", "O", "O", "O", "O", "O", "O", "O", "Ti", "Ti", "Ti", "Ge", "Ba", "Ba", "Ba", "Ba"], "cell": [[5.524, 0.0, 0.0], [0.0, 5.524, 0.0], [0.0, 0.0, 8.034326]], "positions": [[1.2429, 1.5191, -0.200876], [4.0049, 1.2429, 0.200876], [1.5191, 4.2811, -0.200876], [4.2811, 4.0049, 0.200876], [0.276175, 0.0, 2.008581], [2.485825, 2.762, 2.008581], [1.2429, 1.5191, 4.218039], [4.0049, 1.2429, 3.816287], [1.5191, 4.2811, 4.218039], [4.2811, 4.0049, 3.816287], [-0.276175, 0.0, 6.025744], [3.038175, 2.762, 6.025744], [0.0, 0.0, 0.0], [2.762, 2.762, 0.0], [0.0, 0.0, 4.017163], [2.762, 2.762, 4.017163], [2.762, 0.0, 2.008581], [0.0, 2.762, 2.008581], [2.762, 0.0, 6.025744], [0.0, 2.762, 6.025744]]}, "structure_after_relaxing_A": {"symbols": ["O", "O", "O", "O", "O", "O", "O", "O", "O", "O", "O", "O", "Ti", "Ti", "Ti", "Ge", "Ba", "Ba", "Ba", "Ba"], "cell": [[5.524, 0.0, 0.0], [0.0, 5.524, 0.0], [9e-06, 1e-06, 8.053982]], "positions": [[1.381685, 1.381683, 8.053981], [4.142327, 1.381683, 0.0], [1.381682, 4.142318, 8.053982], [4.142324, 4.142318, 1e-06], [-2e-06, 2e-06, 2.024104], [2.761996, 2.762003, 2.046317], [1.402672, 1.40266, 4.026992], [4.121343, 1.402653, 4.026991], [1.402666, 4.121348, 4.026992], [4.121338, 4.121341, 4.02699], [5.524011, -1e-06, 6.029878], [2.762013, 2.761998, 6.007665], [-0.0, 0.0, 0.0], [2.762, 2.762, 0.0], [5e-06, 0.0, 4.026991], [2.762005, 2.762, 4.026991], [2.761998, 3e-06, 2.024667], [-1e-06, 2.762002, 2.024682], [2.762011, -2e-06, 6.029315], [1.1e-05, 2.761999, 6.0293]]}}], "superlattice": {"thicknesses_A": {"BaTi₀.₇₅Ge₀.₂₅O₃": 22.1, "KTaO₃": 26.1}, "atoms_held": [1, 3, 6, 8, 11, 14, 17, 20, 23, 26, 29, 31, 34, 36, 39, 42, 45, 48, 51, 53, 56, 59, 63, 66, 70, 73, 76, 79, 82, 85, 89, 92, 95, 98, 102, 105, 108, 111, 115, 118], "structure_before_relaxing_A": {"symbols": ["O", "O", "O", "O", "O", "O", "O", "O", "O", "O", "O", "O", "O", "O", "O", "O", "O", "O", "O", "O", "O", "O", "O", "O", "O", "O", "O", "O", "O", "O", "O", "O", "O", "Ti", "Ti", "Ti", "Ti", "Ti", "Ti", "Ti", "Ti", "Ge", "Ge", "Ge", "Ba", "Ba", "Ba", "Ba", "Ba", "Ba", "Ba", "Ba", "Ba", "Ba", "Ba", "O", "O", "O", "O", "O", "O", "O", "O", "O", "O", "O", "O", "O", "O", "O", "O", "O", "O", "O", "O", "O", "O", "O", "O", "O", "O", "O", "O", "O", "O", "O", "O", "O", "O", "O", "O", "O", "O", "O", "Ta", "Ta", "Ta", "Ta", "Ta", "Ta", "Ta", "Ta", "Ta", "Ta", "Ta", "Ta", "Ta", "K", "K", "K", "K", "K", "K", "K", "K", "K", "K", "K", "K", "K"], "cell": [[5.524, 0.0, 0.0], [0.0, 5.524, 0.0], [2.5e-05, 3e-06, 48.289682]], "positions": [[1.381676, 1.381682, -1e-06], [1.381685, 1.381683, 8.053981], [1.381694, 1.381684, 16.107963], [4.142336, 1.381684, 8.053982], [4.142345, 1.381685, 16.107964], [1.381673, 4.142317, -0.0], [1.381682, 4.142318, 8.053982], [1.381691, 4.142319, 16.107964], [4.142333, 4.142319, 8.053983], [4.142342, 4.14232, 16.107965], [5.523998, 2e-06, 2.024104], [7e-06, 3e-06, 10.078086], [1.6e-05, 4e-06, 18.132068], [2.761996, 2.762003, 2.046317], [2.762005, 2.762004, 10.100299], [2.762014, 2.762005, 18.154281], [1.402672, 1.40266, 4.026992], [1.402681, 1.402661, 12.080974], [1.40269, 1.402662, 20.134956], [4.121343, 1.402653, 4.026991], [4.121352, 1.402654, 12.080973], [4.121361, 1.402655, 20.134955], [1.402666, 4.121348, 4.026992], [1.402675, 4.121349, 12.080974], [1.402684, 4.12135, 20.134956], [4.121338, 4.121341, 4.02699], [4.121347, 4.121342, 12.080972], [4.121356, 4.121343, 20.134954], [1.1e-05, 5.523999, 6.029878], [2e-05, 5.524, 14.08386], [2.762013, 2.761998, 6.007665], [2.762022, 2.761999, 14.061647], [2.762031, 2.762, 22.115629], [-0.0, 0.0, -0.0], [9e-06, 1e-06, 8.053982], [1.8e-05, 2e-06, 16.107964], [2.762009, 2.762001, 8.053982], [2.762018, 2.762002, 16.107964], [5e-06, 0.0, 4.026991], [1.4e-05, 1e-06, 12.080973], [2.3e-05, 2e-06, 20.134955], [2.762005, 2.762, 4.026991], [2.762014, 2.762001, 12.080973], [2.762023, 2.762002, 20.134955], [2.761998, 3e-06, 2.024667], [2.762007, 4e-06, 10.078649], [2.762016, 5e-06, 18.132631], [5.523999, 2.762002, 2.024682], [8e-06, 2.762003, 10.078664], [1.7e-05, 2.762004, 18.132646], [2.762011, 5.523998, 6.029315], [2.76202, 5.523999, 14.083297], [1.1e-05, 2.761999, 6.0293], [2e-05, 2.762, 14.083282], [2.9e-05, 2.762001, 22.137264], [1.378857, 1.383165, 24.158419], [1.378857, 1.383165, 32.201875], [1.378857, 1.383165, 40.245331], [4.140857, 1.378841, 24.16021], [4.140857, 1.378841, 32.203666], [4.140857, 1.378841, 40.247122], [4.140832, 1.378838, 0.000896], [1.383193, 4.145165, 24.158419], [1.383193, 4.145165, 32.201875], [1.383193, 4.145165, 40.245331], [4.145193, 4.140841, 24.16021], [4.145193, 4.140841, 32.203666], [4.145193, 4.140841, 40.247122], [4.145168, 4.140838, 0.000896], [0.000855, 0.000189, 26.170178], [0.000855, 0.000189, 34.213634], [0.000855, 0.000189, 42.25709], [2.761195, 2.762189, 26.170178], [2.761195, 2.762189, 34.213634], [2.761195, 2.762189, 42.25709], [1.378857, 1.383165, 28.181938], [1.378857, 1.383165, 36.225394], [1.378857, 1.383165, 44.26885], [4.140857, 1.378841, 28.180146], [4.140857, 1.378841, 36.223602], [4.140857, 1.378841, 44.267058], [1.383193, 4.145165, 28.181938], [1.383193, 4.145165, 36.225394], [1.383193, 4.145165, 44.26885], [4.145193, 4.140841, 28.180146], [4.145193, 4.140841, 36.223602], [4.145193, 4.140841, 44.267058], [5.523195, 5.523817, 22.14845], [5.523195, 5.523817, 30.191906], [5.523195, 5.523817, 38.235362], [5.523195, 5.523817, 46.278818], [2.762855, 2.761817, 30.191906], [2.762855, 2.761817, 38.235362], [2.762855, 2.761817, 46.278818], [2.5e-05, 3e-06, 24.159314], [2.5e-05, 3e-06, 32.20277], [2.5e-05, 3e-06, 40.246226], [2.762025, 2.762003, 24.159314], [2.762025, 2.762003, 32.20277], [2.762025, 2.762003, 40.246226], [2.762, 2.762, -0.0], [2.5e-05, 3e-06, 28.181042], [2.5e-05, 3e-06, 36.224498], [2.5e-05, 3e-06, 44.267954], [2.762025, 2.762003, 28.181042], [2.762025, 2.762003, 36.224498], [2.762025, 2.762003, 44.267954], [2.762002, 5.524, 26.170178], [2.762002, 5.524, 34.213634], [2.762002, 5.524, 42.25709], [4.8e-05, 2.762, 26.170178], [4.8e-05, 2.762, 34.213634], [4.8e-05, 2.762, 42.25709], [2.762048, 6e-06, 22.14845], [2.762048, 6e-06, 30.191906], [2.762048, 6e-06, 38.235362], [2.762048, 6e-06, 46.278818], [5.524002, 2.762006, 30.191906], [5.524002, 2.762006, 38.235362], [5.524002, 2.762006, 46.278818]]}, "structure_after_relaxing_A": {"symbols": ["O", "O", "O", "O", "O", "O", "O", "O", "O", "O", "O", "O", "O", "O", "O", "O", "O", "O", "O", "O", "O", "O", "O", "O", "O", "O", "O", "O", "O", "O", "O", "O", "O", "Ti", "Ti", "Ti", "Ti", "Ti", "Ti", "Ti", "Ti", "Ge", "Ge", "Ge", "Ba", "Ba", "Ba", "Ba", "Ba", "Ba", "Ba", "Ba", "Ba", "Ba", "Ba", "O", "O", "O", "O", "O", "O", "O", "O", "O", "O", "O", "O", "O", "O", "O", "O", "O", "O", "O", "O", "O", "O", "O", "O", "O", "O", "O", "O", "O", "O", "O", "O", "O", "O", "O", "O", "O", "O", "O", "Ta", "Ta", "Ta", "Ta", "Ta", "Ta", "Ta", "Ta", "Ta", "Ta", "Ta", "Ta", "Ta", "K", "K", "K", "K", "K", "K", "K", "K", "K", "K", "K", "K", "K"], "cell": [[5.524, 0.0, 0.0], [0.0, 5.524, 0.0], [2.5e-05, 3e-06, 48.289682]], "positions": [[1.368642, 1.367948, 48.296701], [1.381685, 1.381683, 8.053981], [1.378404, 1.377054, 16.107475], [4.142336, 1.381684, 8.053982], [4.14602, 1.377399, 16.10739], [1.368388, 4.155151, 0.006978], [1.381682, 4.142318, 8.053982], [1.378062, 4.146572, 16.107392], [4.142333, 4.142319, 8.053983], [4.14562, 4.146899, 16.107486], [5.524038, -9.8e-05, 2.10143], [7e-06, 3e-06, 10.078086], [4.8e-05, 7.2e-05, 18.164509], [2.761972, 2.761823, 1.995852], [2.762005, 2.762004, 10.100299], [2.76203, 2.762042, 18.12814], [1.414331, 1.414211, 4.033078], [1.402681, 1.402661, 12.080974], [1.398451, 1.414348, 20.129512], [4.109703, 1.414287, 4.033042], [4.121352, 1.402654, 12.080973], [4.125593, 1.414106, 20.129388], [1.414274, 4.109607, 4.033051], [1.402675, 4.121349, 12.080974], [1.398447, 4.110027, 20.129397], [4.109643, 4.109645, 4.033026], [4.121347, 4.121342, 12.080972], [4.125613, 4.109798, 20.129485], [-1e-05, 5.523986, 6.057793], [2e-05, 5.524, 14.08386], [2.761975, 2.761982, 6.021379], [2.762022, 2.761999, 14.061647], [2.762059, 2.762065, 22.148981], [-0.000221, 0.000253, -0.160508], [9e-06, 1e-06, 8.053982], [6e-05, 0.000119, 16.071527], [2.762009, 2.762001, 8.053982], [2.762055, 2.762122, 16.124068], [8e-06, 5.523975, 3.990625], [1.4e-05, 1e-06, 12.080973], [3.2e-05, 9.1e-05, 20.09378], [2.761979, 2.761962, 4.085669], [2.762014, 2.762001, 12.080973], [2.762039, 2.762075, 20.141893], [2.761971, -3.9e-05, 2.046544], [2.762007, 4e-06, 10.078649], [2.762027, 6.2e-05, 18.154175], [5.523942, 2.761969, 2.046526], [8e-06, 2.762003, 10.078664], [4e-05, 2.762072, 18.124298], [2.762009, 5.523977, 6.041906], [2.76202, 5.523999, 14.083297], [-3e-06, 2.761986, 6.041909], [2e-05, 2.762, 14.083282], [3.5e-05, 2.762115, 22.040561], [1.375239, 1.389256, 24.166032], [1.378857, 1.383165, 32.201875], [1.380053, 1.381776, 40.241465], [4.151681, 1.392132, 24.166742], [4.140857, 1.378841, 32.203666], [4.142095, 1.380025, 40.242131], [4.155651, 1.368136, 0.007123], [1.372484, 4.132372, 24.166595], [1.383193, 4.145165, 32.201875], [1.381815, 4.143817, 40.241467], [4.148647, 4.135264, 24.166096], [4.145193, 4.140841, 32.203666], [4.143827, 4.142079, 40.242119], [4.155618, 4.155241, 0.007112], [0.000185, 6.3e-05, 26.184378], [0.000855, 0.000189, 34.213634], [0.000143, -9.9e-05, 42.246278], [2.761895, 2.762089, 26.16823], [2.761195, 2.762189, 34.213634], [2.76165, 2.761938, 42.246395], [1.381869, 1.381633, 28.187489], [1.378857, 1.383165, 36.225394], [1.386015, 1.37569, 44.253755], [4.141961, 1.381433, 28.186964], [4.140857, 1.378841, 36.223602], [4.147974, 1.386136, 44.253506], [1.382046, 4.142661, 28.18745], [1.383193, 4.145165, 36.225394], [1.375432, 4.137572, 44.25388], [4.142153, 4.142493, 28.187029], [4.145193, 4.140841, 36.223602], [4.137389, 4.148286, 44.253545], [5.523961, 5.52411, 22.18953], [5.523411, 5.524046, 30.199266], [5.523195, 5.523817, 38.235362], [5.523868, 5.523943, 46.256294], [2.762632, 2.76204, 30.195806], [2.762855, 2.761817, 38.235362], [2.762093, 2.761812, 46.257154], [3.7e-05, 0.000117, 24.148841], [2.5e-05, 3e-06, 32.20277], [-0.000112, -7.7e-05, 40.233486], [2.76203, 2.762114, 24.152073], [2.762025, 2.762003, 32.20277], [2.761973, 2.761926, 40.233728], [2.76184, 2.762154, -0.048377], [-5e-06, 6.2e-05, 28.177601], [2.5e-05, 3e-06, 36.224498], [-0.000195, -4.1e-05, 44.24282], [2.762061, 2.762065, 28.182445], [2.762025, 2.762003, 36.224498], [2.761796, 2.761947, 44.243592], [2.762043, 5.524106, 26.175679], [2.762002, 5.524, 34.213634], [2.761859, 5.523948, 42.244751], [2.9e-05, 2.762073, 26.18819], [4.8e-05, 2.762, 34.213634], [-0.000154, 2.761938, 42.244752], [2.762011, 0.000127, 22.049326], [2.761998, 5.4e-05, 30.192849], [2.762048, 6e-06, 38.235362], [2.761838, -6.8e-05, 46.279914], [5.524087, 2.762049, 30.193192], [5.524002, 2.762006, 38.235362], [5.523925, 2.761945, 46.279847]]}}, "run_times": ["r²SCAN relaxation of a strained layer in the DFT code, 4 runs (20 atoms): 23 to 39 s each on 16 vCPUs (AMD EPYC).", "r²SCAN bands and permittivity of a strained layer in the DFT code, 2 runs (20 atoms): 51 to 101 s each on 16 vCPUs (AMD EPYC, Intel Xeon).", "r²SCAN, HSE06, dielectric-dependent hybrid and spin–orbit levels of a strained layer in the DFT code, 2 runs (20 atoms): 113 to 190 s each on 16 vCPUs (Intel Xeon).", "r²SCAN relaxation of the superlattice (120 atoms): 328 s on 16 vCPUs (Intel Xeon)."]}